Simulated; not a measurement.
{"formula": "Ba3CdTa2O9", "space_group": "P-3m1", "property": "point defect", "of": {"defect": "Ta vacancy"}, "method": {"name": "r²SCAN supercell at one k-point, searched from several starting structures in PBEsol, corrected for its size, and set against HSE06's band edges", "program": "VASP 6.6.1, with our DFT code for the band edges and the permittivity, and pydefect 0.10.1 for the correction"}, "notes": ["Charges from +1 to −5 were calculated, in a supercell of 90 atoms whose images lie 10.2 Å apart. There, at one mean-value k-point, away from Γ, VASP relaxed 57 defect structures with PBEsol, and then, with r²SCAN, the best at each charge that the defect held. A relaxation stops, often at its first step in the second functional, once it is predicted to gain under 4 meV more in the first or 8 meV in the second, and that gain is counted. One that runs out of steps may have up to 50 meV left. The size correction (after Kumagai and Oba) uses a static permittivity of 32 to 52 by axis.", "The remaining notes are on the crystal's structure and ground state.", "In a wide-gap oxide of Ti, V, Nb, Ta, Mo or W, the gap in r²SCAN is typically 0 to 15% below the measured edge of absorption, by our tests.", "With spin–orbit coupling a gap in r²SCAN is usually too narrow, so it needn't be nearer the real one than the gap without."], "caution": "Some of these results are doubtful; see the notes after them.", "structure": {"cell": {"a": 5.885, "c": 7.273}, "sites": [["Ba", "1a", 0, 0, 0], ["Ba", "2d", "1/3", "2/3", 0.3369], ["Cd", "1b", 0, 0, 0.5], ["Ta", "2d", "1/3", "2/3", 0.832], ["O", "3e", 0.5, 0, 0], ["O", "6i", 0.1767, 0.8233, 0.6864]], "relaxed_in": "r²SCAN", "starting_structure": "a calculated one from the Materials Project"}, "values": {"host_band_gap_eV": 5.09, "stable_charges": [1, 0, -1, -5], "transition_levels": [{"charges": "+1/0", "above_valence_band_eV": 0.91, "below_conduction_band_eV": 4.18}, {"charges": "0/-1", "above_valence_band_eV": 1.67, "below_conduction_band_eV": 3.42}, {"charges": "-1/-5", "above_valence_band_eV": 2.48, "below_conduction_band_eV": 2.61}], "formation_energy_with_fermi_level_at_valence_band_top_eV": {"+1": 3.06, "0": 3.97, "-1": 5.64, "-2": 8.34, "-3": 10.71, "-4": 13.19, "-5": 15.56}, "formation_energy_with_fermi_level_in_mid_gap_eV": 2.82, "growth_for_these_energies": {"favours_the_defect": "most", "chemical_potentials_from_elements_at_0_K_eV": {"Ta": -10.59}, "in_equilibrium_with": ["O₂ gas at 1000 K and 1 bar", "solid BaO from the Materials Project", "solid Ba₂CdO₃ (structure by analogy)"]}, "opposite_growth": {"chemical_potentials_from_elements_at_0_K_eV": {"Ta": -4.5}, "in_equilibrium_with": ["elemental Cd", "solid Ba₅Ta₄O₁₅ from the Materials Project"], "adds_to_formation_energy_eV": 6.09}, "unpaired_electrons": {"+1": 0, "0": 1, "-1": 0, "-5": 0}, "capture_of_a_carrier": {"charge_before": -2, "captures": "hole", "zero_phonon_line_eV": 2.7, "relaxation_energy_eV": 1.81, "mean_phonon_energy_meV": 28, "huang_rhys_factor": 65.0, "classical_barrier_to_nonradiative_capture_eV": 0.11, "emission_peak_if_radiative_eV": 0.89, "emission_width_at_300_K_eV": 0.75}}, "ground_state": {"method": "r²SCAN", "program": "our DFT code", "energy_above_hull_meV_per_atom": 0, "magnetic_order": "none"}, "notes_on_the_results": {"notes": ["Aligned by the mean electrostatic potential, HSE06's valence-band top lies 0.74 eV below r²SCAN's, and its conduction-band bottom 0.28 eV above r²SCAN's, whose gap is 4.07 eV with the supercell's settings. These values leave out spin–orbit coupling, which narrows the ground state's gap by 0.14 eV. Unless it is said below, a deep level stays put while those edges move, so its depth changes by that edge's shift.", "The level (−1/−5) takes more than one electron at once (negative U), and there the charge −2 lies 0.22 eV higher, −3 lies 0.11 eV higher and −4 lies 0.11 eV higher.", "At a charge of −5, its 6 nearest O (at first 1.92 to 2.09 Å away) move about 0.25 Å outwards. At a charge of −1, one O atom nearby moves 1.5 Å towards the site, and then has 2 O at 1.48 Å. At a charge of 0, with one unpaired electron and 90% of the atoms' spin on three O, one O atom nearby moves 1.5 Å towards the site, and then has 2 O at 1.38 Å. At a charge of +1, one O atom nearby moves 1.7 Å, into the empty site, and then has 2 O at 1.43 to 1.47 Å, while one other O atom moves 1.2 Å, and 4 atoms have between them formed 3 O–O bonds of 1.43 to 1.47 Å.", "At a charge of −3 it or the atoms near it can rearrange, but the best such structure that was found misses being stable by 0.11 eV where it comes nearest: its 6 nearest O (at first 1.92 to 2.09 Å away) move by up to 0.3 Å outwards and 0.1 Å inwards, and two O have formed a bond of 1.53 Å.", "At a charge of −2 the defect can capture a hole from the valence-band top, which frees 2.70 eV. The atoms then move, by 5.3 amu^½ Å in mass-weighted distance, and give 1.81 eV to phonons, so the emission peaks at 0.89 eV. Of that relaxation, 0.30 eV is the correction for the cell's size, mostly for the ions' polarisation beyond it. The motion and its forces are only those within the cell. By the forces that set off that motion, the phonons' mean energy is 28 meV, and so the Huang–Rhys factor is 65. That makes the band 0.53 eV wide at half its height in the cold, and 0.75 eV at 300 K. The two states' parabolas cross 0.11 eV up, which is the classical barrier to capture without light. Any error in HSE06's gap passes into these energies. This capture is at the level (−1/−2), 2.70 eV above the valence-band top and 2.39 eV below the conduction-band bottom. That isn't among the levels above, since the state at a charge of −2 misses being stable by 0.22 eV where it comes nearest. In that state, with one unpaired electron and 75% of the atoms' spin on two O, one O atom nearby moves 1.3 Å, and then has 1 O at 1.41 Å. Stiff modes rule the phonons' mean energy, so the Huang–Rhys factor is a lower bound. The hole is taken from its band's edge, though by this method it first traps itself in this crystal, by 0.72 eV, which would lower the zero-phonon line by as much. In our tests in GaN, this method's emission peaks were 0.15 to 0.9 eV too low.", "At a charge of −3 or above, the vacancy's holes can bond the anions around it in many ways. So further starting structures brought those anions together, or moved one towards the empty site. The most promising new structures, if any, were also relaxed in r²SCAN, and count where it finds them clearly lower. A still lower one isn't ruled out. At a charge of −5 the correction for the cell's size is 1.7 eV. It takes the charge as a point, and hasn't been tested here at so high a charge, so what rests on that state is less sure than usual. Not every starting structure settled in the search for a distortion that traps a hole at a charge of −5, so a lower state at a charge of −4 may have been missed.", "These further numbers aren't settled. At a charge of −4 the search for a trapped hole found one that is bound by 2.46 eV, but without the hole that structure relaxes in PBEsol to 0.33 eV below the counted one at −5. The distortion that traps the hole costs 0.82 eV, so that its light would peak at 1.81 eV.", "O₂ is taken as no richer than at 1000 K and 1 bar, and all else is at 0 K. With the Fermi level less than 1.98 eV below the conduction-band bottom its energy is below zero, so it would form until it had pushed the Fermi level back.", "The size correction reaches 1.7 eV, so the energy at a charge of −5 is less sure. Only the nearest neighbours are listed, so longer bonds may be left out. In such a compound of Ta, HSE06's gap may be too wide as well as too narrow, and the levels' depths err with it. The edges' error also passes into the formation energies of charged states, and of those with a shallow or localised carrier."], "on_the_method": {"known_error": "This sort of defect wasn't checked systematically, but donors' levels deeper than 0.1 eV were 0.4 eV from measured ones on average, and anion vacancies' 0.6 eV; formation energies were 0.5 eV off for Schottky and Frenkel pairs, nearly all in halides, and a like calculation of neutral oxygen vacancies was 0.8 eV off."}}, "run_times": {"this_property": ["Our DFT code, r²SCAN single point (15 atoms, 4×4×4 k-mesh): 4 s on 4 vCPUs (AMD EPYC 9R45).", "Our DFT code, HSE06 single point with band energies (15 atoms, 36 k-points, bands at 3 k-points): 76 s on 16 vCPUs (Intel Xeon).", "Our DFT code, r²SCAN single point with band energies (15 atoms, 100 k-points, bands at 4 k-points): 16 s on 4 vCPUs (Intel Xeon).", "Our DFT code, r²SCAN DFPT Γ-point phonons, permittivity and Born charges with their ground state (15 atoms, 4×4×4 k-mesh, further k-points of its own for the field's response): 34 s on 16 vCPUs (AMD EPYC).", "pydefect, finite-size charge corrections, 71 runs: 1 to 7 s each on 4 vCPUs, summing to 2.8 min.", "Its runs, timed or not, include those on the perfect crystal, and any on an element, but not those behind its hull of competing phases."]}}